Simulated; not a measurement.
{"formula": "CaYAgZn", "space_group": "P4mm", "property": "optical response and colour of a metal", "method": {"name": "r²SCAN", "program": "dft", "known_error": "In our tests on 21 metals, its reflectance near 633 nm missed the measured one by 4 percentage points in the median, but by 19 to 28 in copper, TiN and AuAl₂, and in an earlier test by 38 in VN."}, "notes": ["The spectrum is that of independent particles, without local fields or spin–orbit coupling. The free electrons' damping isn't calculated, but taken as 0.1 eV. The transitions between bands are smeared by 0.1 eV, and their lifetimes, which would smooth peaks and dips, are left out.", "A reflectance is a flat surface's at normal incidence, and the colour is that of its mirror reflection in daylight. They and ε are means over polarisations. The film is free-standing and has that mean ε, and the sunlight is AM1.5G. The sphere is far smaller than the wavelength, and a value for a range is a mean over photon energy.", "r²SCAN puts the filled d bands of Ag too high, so any transitions from them begin too low, in a true metal by some tenths of an eV.", "The lowest plasmon is taken as the first energy at which ε₁ rises through zero with an ε₂ under 2, or under 5 if that zero is sharp. The strongest peak of energy loss can lie far higher. Over 8 eV ε₁ often grazes zero, so the plasmon can be many eV wide, and another zero could have counted. Its energy hasn't been tested against measurement."], "values": {"unscreened_plasma_energy_of_free_electrons_eV": 3.89, "least_unscreened_plasma_energy_over_polarisations_eV": 3.33, "polarisation_of_plasmon_and_onset": "across c", "lowest_plasmon_eV": 11.52, "interband_onset_eV": null, "reflectance_percent": {"450 nm": 39, "550 nm": 47, "633 nm": 55, "650 nm": 60}, "permittivity_at_633_nm": {"ε1": -4.7, "ε2": 6.9}, "interband_ε2": {"0.5 eV": 108, "0.75 eV": 47, "1 eV": 35, "1.25 eV": 21, "1.5 eV": 11, "2 eV": 6.9, "3 eV": 8.1, "5 eV": 4.0}, "plasmonic_quality_−ε1/ε2_at_633_nm": 0.68, "colour_CIELAB": {"L*": 74, "a*": 2, "b*": 8, "C*": 8}, "sunlight_absorbed_by_an_opaque_piece_percent": 37, "daylight_through_a_10_nm_film_percent": 47, "width_of_hyperbolic_range_eV": 0.0, "absorption_of_a_small_sphere_in_water_um2_per_um3": {"400 to 700 nm": 31, "700 to 1350 nm": 5.8}, "mean_interband_ε2_from_800_to_2500_nm": 39}, "structure": {"cell": {"a": 3.622, "c": 7.307}, "sites": [["Ca", "1a", 0, 0, 0], ["Y", "1a", 0, 0, 0.4904], ["Ag", "1b", 0.5, 0.5, 0.7266], ["Zn", "1b", 0.5, 0.5, 0.2664]], "relaxed_in": "r²SCAN", "starting_structure": "a calculated one from the Alexandria database"}, "ground_state": {"method": "r²SCAN", "program": "dft", "energy_above_hull_meV_per_atom": 35, "magnetic_order": "none"}, "notes_on_the_results": {"notes": ["The free electrons' plasma energy is 3.89 eV (4.1 across c and 3.3 along c). The plasmon is given for light polarised across c, where the crystal conducts best. With the transitions between bands, the lowest plasmon lies at 11.52 eV, where that polarisation's ε₁ rises through zero and ε₂, with the free electrons' part, is 0.41.", "For light polarised across c, the ε₂ of the transitions between bands is already over 1 at 0.3 eV, the lowest energy that is looked at, so no onset is given. A clear window, in which it stays under 1 just above the plasmon, is looked for only where the plasmon lies under 5 eV.", "At 633 nm, depending on the polarisation, it reflects 54% across c and 59% along c, a contrast of 5 points.", "The absorption of a small sphere of it in water has no strong, clear peak between 0.5 and 5 eV, but rises to 101 μm² per μm³ by 5 eV. The sphere's plasmon needs ε₁ near −3.5 and a small ε₂.", "From 3.72 eV to 4.06 eV, ε₁ is negative for one polarisation and positive for another. But to count as hyperbolic it has to be larger in size than ε₂ in both, and no such range is 0.05 eV wide. Within that stretch it comes nearest at 3.88 eV, where ε is −1.2 + 6.9i across c and 0.39 + 6.6i along c."]}, "run_times": {"this_property": ["r²SCAN single point with independent-particle optics (4 atoms, 576 k-points, 66 bands, k·p interpolation between the k-points): 38 s on 4 vCPUs (AMD EPYC)."]}}